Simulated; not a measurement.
{"formula": "CeAuBi2", "space_group": "P4/nmm", "property": "altermagnetism and spin splitting", "method": {"name": "r²SCAN+rVV10", "program": "dft", "known_error": "Its classing of a given order agreed with a second analysis for all 137 antiferromagnets in our tests, so it is as sure as the calculated order and structure."}, "notes": ["In the calculated order, spins are opposed in half of the Ce–Ce pairs at 4.64 Å and in half at 5.74 Å. The real crystal's pattern can be another.", "The values leave out spin–orbit coupling.", "The remaining notes are on the crystal's structure and ground state.", "r²SCAN leaves the 4f electron of trivalent Ce at the Fermi level, which can make an insulator a metal. A partly filled 4f shell has several states in r²SCAN, and a calculation can end in one that is up to 0.1 eV per atom above the lowest.", "r²SCAN+rVV10 can give a metal moments that are too large, or that the real one lacks, and can choose the wrong order."], "caution": "The crystal's structure or ground state is in some doubt; see the notes after the results.", "structure": {"origin_choice": 2, "cell": {"a": 4.64, "c": 9.988}, "sites": [["Ce", "2c", 0.25, 0.25, 0.2358], ["Au", "2a", 0.75, 0.25, 0], ["Bi", "2b", 0.75, 0.25, 0.5], ["Bi", "2c", 0.25, 0.25, 0.8143]], "relaxed_in": "r²SCAN+rVV10", "starting_structure": "a calculated one from the Materials Project"}, "values": {"is_altermagnet": false, "largest_spin_moment_within_a_sphere_μB": 0.99}, "measured": ["Measured: ordered moment 2.3 μB (tetragonal P4/nmm, single crystal, for Ce, 2.8 K, neutron diffraction)."], "ground_state": {"method": "r²SCAN+rVV10", "program": "dft", "energy_above_hull_meV_per_atom": 30, "magnetic_order": "antiferromagnetic"}, "notes_on_the_results": {"notes": ["It isn't an altermagnet, since a translation takes one spin's atoms to the other's, which makes the two spins' bands the same at every k-point. None of the orders that were searched is one.", "The remaining notes are on the crystal's structure and ground state.", "In its magnetic order, a distortion shifts atoms by up to 0.02 Å, which is averaged out in the structure that is given."]}}